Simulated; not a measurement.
{"formula": "RbTi2(PO4)3", "space_group": "R-3c", "property": "relaxed structure and ground state", "method": {"name": "r²SCAN+rVV10", "program": "dft", "in_general": "The crystal is relaxed with density functional theory in a plane-wave PAW code, using r²SCAN+rVV10, with spin. That is r²SCAN, a meta-GGA functional, with the nonlocal rVV10 term for dispersion forces. DFT starts from a learned potential's guess (PET-MAD or PET-OMat) where that lies near the starting structure, and from the starting structure too where the guess goes far. A few collinear magnetic orders are tried wherever a moment survives, and the relaxation keeps the starting symmetry unless such an order lowers it. All this is at 0 K, for perfectly ordered crystals, without zero-point energy, spin–orbit coupling or a Hubbard U."}, "structure": {"cell": {"a": 8.3, "c": 23.657}, "sites": [["Rb", "6b", 0, 0, 0], ["Ti", "12c", 0, 0, 0.1512], ["P", "18e", 0.2789, 0, 0.25], ["O", "36f", 0.0317, 0.2012, 0.8976], ["O", "36f", 0.0683, 0.2131, 0.1997]], "relaxed_in": "r²SCAN+rVV10", "starting_structure": "a measured one from the Crystallography Open Database", "before_relaxation": {"space_group": "R-3c", "cell": {"a": 8.29, "c": 23.53}, "sites": [["Rb", "6b", 0, 0, 0], ["Ti", "12c", 0, 0, 0.1514], ["P", "18e", 0.2804, 0, 0.25], ["O", "36f", 0.0304, 0.2008, 0.8982], ["O", "36f", 0.0657, 0.2126, 0.1993]]}}, "values": {"volume_Å3_per_atom": 13.07, "density_g_per_cm3": 3.29, "formation_energy_eV_per_atom": -2.829, "cohesive_energy_eV_per_atom": 5.91, "band_gap_eV": 3.23, "least_direct_gap_eV": 3.26, "magnetic_order": "none"}, "measured": ["Measured at 295 K: a = 8.290 Å and c = 23.530 Å (Duhlev, Acta Crystallographica C, 1994; COD 2010095). The relaxed volume is 0.8% larger. In the measured cell, the relaxed fractional coordinates put every atom within 0.03 Å of its measured place."], "notes_on_the_results": {"notes": ["Relaxed RbTi₂(PO₄)₃: space group R-3c, 36 atoms in the primitive cell, 13.07 Å³ per atom, 3.29 g/cm³", "Neighbours: Rb has 12 O (6 at 2.88 and 6 at 3.37 Å) [6 more O at 4.00 Å]. Ti has 6 O at 1.94 Å [TiO₆ octahedron, angles 86 to 97°]. P has 4 O at 1.53 Å. O1 has 1 P at 1.53 Å, 1 Ti at 1.94 Å (P–O–Ti 160°) and 1 Rb at 2.88 Å. O2 has 1 P at 1.53 Å, 1 Ti at 1.94 Å (P–O–Ti 142°) and 1 Rb at 3.37 Å. The shortest Rb–Ti distance is 3.58 Å and Rb–P 3.60 Å.", "Formation energy: −2.829 eV per atom, from bcc Rb (space group Im-3m), ω-Ti (space group P6/mmm, lower in r²SCAN+rVV10 than its usual form), black P (space group Cmce; measured enthalpies usually start from red P or else from white P, which lies higher) and O₂ molecules.", "Magnetism: no moments survive from a start with parallel spins.", "Band gap (r²SCAN+rVV10): 3.23 eV, indirect, from Γ to a point near k = (0, 0, 0.86). At their nearest, the two edges' k-points lie 0.23 Å⁻¹ apart. The least direct gap is 3.26 eV, at a point near k = (0, 0, 0.6). Here k is in the reciprocal axes of the conventional cell."]}, "run_times": {"this_calculation": ["The learned potential PET-MAD, first guess at the structure, which DFT may not use (36 atoms): 12 s on 4 vCPUs (Intel Xeon).", "r²SCAN+rVV10 single point, 2 runs (36 atoms): 5 s (25 k-points, spin-polarised) and 9 s (108 k-points) on 16 vCPUs (AMD EPYC).", "r²SCAN+rVV10 relaxation (36 atoms, 25 k-points, 6 steps): 7 s on 16 vCPUs (AMD EPYC).", "r²SCAN+rVV10 single point with band energies, 3 runs (36 atoms, 25 k-points): from 7 s (bands at 7 k-points) to 23 s (bands at 36 k-points) on 16 vCPUs, summing to 39 s.", "Together these used 17 vCPU-minutes."]}}